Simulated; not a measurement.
{"formula": "CaAl4S7", "space_group": "Pmn2_1", "property": "point defect", "of": {"defect": "Si on Al's site", "site": ["Al", "4b", 0.1203, 0.6522, 0.2228]}, "method": {"name": "r²SCAN supercell at one k-point, searched from several starting structures in PBEsol, corrected for its size, and set against HSE06's band edges", "program": "VASP 6.6.1, with our DFT code for the band edges and the permittivity, and pydefect 0.10.1 for the correction"}, "notes": ["The remaining notes are on the crystal's structure and ground state.", "The gap in r²SCAN is typically 20 to 30% too narrow, by our tests."], "caution": "Some of these results are doubtful; see the notes after them.", "structure": {"cell": {"a": 15.119, "b": 6.263, "c": 6.065}, "sites": [["Ca", "2a", 0, 0.0793, 0], ["Al", "4b", 0.1203, 0.6522, 0.2228], ["Al", "4b", 0.2493, 0.8352, 0.7341], ["S", "2a", 0, 0.812, 0.3603], ["S", "4b", 0.1184, 0.7286, 0.8612], ["S", "4b", 0.1191, 0.3064, 0.3114], ["S", "4b", 0.2448, 0.8176, 0.3543]], "relaxed_in": "r²SCAN", "starting_structure": "a guess, made by putting other elements into another crystal's structure, and relaxing or resizing it with learned potentials"}, "values": {"host_band_gap_eV": 4.52, "stable_charges": [1, -1], "transition_levels": [{"charges": "+1/-1", "above_valence_band_eV": 3.31, "below_conduction_band_eV": 1.2}], "formation_energy_with_fermi_level_at_valence_band_top_eV": {"+1": -1.92, "0": 1.68, "-1": 4.71}, "formation_energy_with_fermi_level_in_mid_gap_eV": 0.34, "growth_for_these_energies": {"favours_the_defect": "most", "chemical_potentials_from_elements_at_0_K_eV": {"Si": 0.0, "Al": -1.4}, "in_equilibrium_with": ["the phases into which the crystal would decompose, in its place", "elemental Si", "solid Al₂S₃ from the Materials Project", "solid SiS₂ from the Materials Project"]}, "capture_of_a_carrier": {"charge_before": -1, "captures": "hole", "zero_phonon_line_eV": 3.03, "relaxation_energy_eV": 1.02, "mean_phonon_energy_meV": 35, "huang_rhys_factor": 29.0, "classical_barrier_to_nonradiative_capture_eV": 0.99, "emission_peak_if_radiative_eV": 2.01, "emission_width_at_300_K_eV": 0.58}}, "ground_state": {"method": "r²SCAN", "program": "our DFT code", "energy_above_hull_meV_per_atom": 53, "magnetic_order": "none"}, "notes_on_the_results": {"notes": ["Charges from +1 to −1 were calculated, in a supercell of 96 atoms whose images lie 12.5 Å apart. There, at one mean-value k-point, away from Γ, VASP relaxed 13 defect structures with PBEsol, and then, with r²SCAN, the best at each charge that the defect held. A relaxation stops, often at its first step in the second functional, once it is predicted to gain under 4 meV more in the first or 8 meV in the second, and that gain is counted. One that runs out of steps may have up to 50 meV left. The size correction (after Kumagai and Oba) uses a static permittivity of 6.9 to 8.2 by axis. Of two sites it is on the one that is lowest at a charge of +1, by 0.26 eV in PBEsol. Its other charges were started only there, and on another site its levels may differ.", "Aligned by the mean electrostatic potential, HSE06's valence-band top lies 0.45 eV below r²SCAN's, and its conduction-band bottom 0.16 eV above r²SCAN's, whose gap is 3.92 eV with the supercell's settings. Unless it is said below, a deep level stays put while those edges move, so its depth changes by that edge's shift.", "The level (+1/−1) takes more than one electron at once (negative U), and there the charge 0 lies 0.29 eV higher.", "At a charge of +1, it has 4 S at 2.12 to 2.17 Å, where Al had 4 S at 2.23 to 2.29 Å. At a charge of −1, it has 3 S at 2.26 to 2.34 Å, where Al had 4 S at 2.23 to 2.29 Å (of which 1 S is now 3.21 Å away), and lies 0.5 Å off the site, and 2 S atoms have moved 0.9 to 1.2 Å away from the defect's site.", "These energies put the crystal 53 meV per atom above its competing phases of other formulas, so it is taken as level with them, which narrows the chemical potentials' range or fixes them.", "At a charge of −1 the defect can capture a hole from the valence-band top, which frees 3.03 eV. The atoms then move, by 6.8 amu^½ Å in mass-weighted distance, and give 1.02 eV to phonons, so the emission peaks at 2.01 eV. Of that relaxation, 0.15 eV is the correction for the cell's size, mostly for the ions' polarisation beyond it. The motion and its forces are only those within the cell. By the forces that set off that motion, the phonons' mean energy is 35 meV, and so the Huang–Rhys factor is 29. That makes the band 0.45 eV wide at half its height in the cold, and 0.58 eV at 300 K. The two states' parabolas cross 0.99 eV up, which is the classical barrier to capture without light. Any error in HSE06's gap passes into these energies. This capture is at the level (0/−1), 3.03 eV above the valence-band top and 1.49 eV below the conduction-band bottom. That isn't among the levels above, since the state at a charge of 0 misses being stable by 0.29 eV where it comes nearest. In that state, with one unpaired electron and 66% of the atoms' spin on one Si and one S, it has 3 S at 2.19 Å, where Al had 4 S at 2.23 to 2.29 Å (of which 1 S is now 2.67 Å away). Stiff modes rule the phonons' mean energy, so the Huang–Rhys factor is a lower bound. The hole is taken from its band's edge, though by this method it first traps itself in this crystal, by 0.45 eV, which would lower the zero-phonon line by as much. In our tests in GaN, this method's emission peaks were 0.15 to 0.9 eV too low.", "With the Fermi level less than 1.92 eV above the valence-band top its energy is below zero, so it would form until it had pushed the Fermi level back. No growth is in equilibrium with so unstable a crystal. Its own atoms' chemical potentials are on average 0.05 eV higher than those that are used, and one element's may be many times that, which would shift the formation energies, but not the levels.", "Only the nearest neighbours are listed, so longer bonds may be left out. HSE06 often makes so wide a gap too narrow, by a few tenths of an eV or, in the widest, by over 2 eV, so levels may lie further from one edge or both than is given, and one just inside the true gap may be missed. The edges' error also passes into the formation energies of charged states, and of those with a shallow or localised carrier."], "on_the_method": {"known_error": "Twenty donors' levels were 0.15 eV from measured ones on average, but the seven deeper than 0.1 eV were 0.4 off and the worst 1.4; formation energies were 0.5 eV off for Schottky and Frenkel pairs, nearly all in halides, and a like calculation of neutral oxygen vacancies was 0.8 eV off."}}, "run_times": {"this_property": ["Our DFT code, r²SCAN single point (24 atoms, 18 k-points): 22 s on 4 vCPUs (AMD EPYC).", "Our DFT code, HSE06 single point with band energies (24 atoms, 12 k-points, bands at 5 k-points): 2.7 min on 16 vCPUs (AMD EPYC).", "Our DFT code, r²SCAN single point with band energies (24 atoms, 36 k-points, bands at 4 k-points): 35 s on 4 vCPUs (AMD EPYC).", "Our DFT code, r²SCAN DFPT Γ-point phonons, permittivity and Born charges with their ground state (24 atoms, 18 k-points, further k-points of its own for the field's response): 76 s on 16 vCPUs (AMD EPYC).", "pydefect, finite-size charge corrections, 13 runs: 2 to 3 s each on 4 vCPUs (AMD EPYC), summing to 32 s.", "Its runs, timed or not, include those on the perfect crystal, and any on an element, but not those behind its hull of competing phases."]}}